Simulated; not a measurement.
{"formula": "AgCuGeSe3", "space_group": "Cc", "property": "electronic permittivity and Born charges", "method": {"name": "HSE06 perturbation theory, with the ions held, on the structure from r²SCAN", "program": "dft", "known_error": "In our tests of HSE06 on 19 crystals without moments, the electronic permittivity was typically 2% from the measured one, and at worst 35% too low."}, "notes": ["The structure's stability wasn't tested in HSE06.", "The remaining notes are on the crystal's structure and ground state.", "r²SCAN puts Cu's and Ag's filled d levels too high, so such a compound's gap is typically 0.6 to 1.1 eV too narrow, and can close."], "caution": "Some of these results are doubtful; see the notes after them.", "structure": {"cell": {"a": 7.029, "b": 12.172, "c": 7.079, "beta": 111.36}, "sites": [["Ag", "4a", 0, 0.2505, 0], ["Cu", "4a", -0.0023, 0.0849, 0.4864], ["Ge", "4a", 0.0222, 0.417, 0.5151], ["Se", "4a", 0.3703, 0.0724, 0.6349], ["Se", "4a", 0.3823, 0.4305, 0.6252], ["Se", "4a", 0.4028, 0.2474, 0.103]], "relaxed_in": "r²SCAN", "starting_structure": "a calculated one from the Materials Project"}, "values": {"electronic_permittivity": null, "refractive_index": null, "principal_refractive_indices": null, "birefringence": null, "reflectance_below_the_gap": null, "electronic_polarisability_Å3_per_formula_unit": null, "electronic_permittivity_tensor": null, "born_charges_e": null}, "ground_state": {"method": "r²SCAN", "program": "dft", "energy_above_hull_meV_per_atom": 20, "magnetic_order": "none"}, "notes_on_the_results": {"notes": ["The numbers that follow are only as calculated, and are too unsure to count as results. The response to a field didn't converge with the k-points of our usual mesh, and no finer one was run. The DFT code puts the error of ε∞ at 4.5.", "Electronic permittivity ε∞, with the ions held: 9.75 along b, and from 9.41 to 10.14 in the plane of a and c, with a mean of 9.77. Well below the gap and above the vibrations, the mean gives a refractive index of 3.125, and the birefringence is 0.116.", "Born charges in e, as means over directions: Ag +1.17, Cu +0.90, Ge +2.87 (principal values +2.45, +2.84 and +3.33), Se1 −1.83 (principal values −3.17, −1.35 and −0.97), Se2 −1.57 (principal values −2.10, −1.47 and −1.13), Se3 −1.54 (principal values −2.05, −1.37 and −1.21).", "Where the gap without exact exchange is narrow or closed, as it is here, HSE06's electronic permittivity can be far off."]}, "run_times": {"this_property": ["HSE06 single point (12 atoms, 3×3×3 k-mesh): 28 s on 16 vCPUs (AMD EPYC).", "HSE06 DFPT permittivity and Born charges with their ground state (12 atoms, 3×3×3 k-mesh, 6×6×6 k-mesh for the field's response in a reduced basis, 2×2×2 k-mesh for the exact exchange in that response): 41 min on 32 vCPUs (Intel Xeon).", "Together these used 22 vCPU-hours."]}}